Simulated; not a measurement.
{"material": "amorphous Si₅₂Al₄₈ oxynitride with 16% N", "nominal_atomic_percent": {"Al": 18.25, "N": 9.92, "O": 52.06, "Si": 19.77}, "how_its_cells_were_made": "The learned potential PET-MAD-S 1.6 cooled 6 melts of about 101 atoms (starting temperature 4100 to 4300 K) at 90 to 95 K/ps, with its pressure corrected to DFT's, to 45% of their starting temperature, and then to 300 K in a few ps. VASP, in r²SCAN+rVV10 without spin, then relaxed each glass's atoms and volume at 0 K. Springs kept the hot anions from pairing. So fast a quench leaves more disorder than a real glass has, and the composition may really crystallise or unmix.", "cells": 6, "density": {"method": "The volume that VASP's r²SCAN+rVV10 gave after the learned potential's quench.", "known_error": "It was 4% from the measured density (root mean square) in 45 oxide glasses and dense films.", "g_per_cm3": 2.8}, "thermal_conductivity": {"method": "Calculated by the harmonic theory of Allen and Feldman, in r²SCAN+rVV10 without spin, by our plane-wave PAW DFT code. That relaxed each cell's atoms again at its volume, to 0.003 eV/Å, and found its force constants by perturbation theory, at 500 eV and Γ. They were interpolated to 4×4×4 wavevectors, with the long-ranged forces of the Born charges. A mode's diffusivity sums its couplings to the others by the heat flux, and we gave that sum's delta function a Gaussian's standard deviation of 1.5 to 1.6 meV, which is four spacings of the lower half of the modes. The modes have Bose–Einstein statistics, and the structure is frozen at every temperature. Anharmonicity, the long free paths of sound waves, any electrons' heat and a film's interfaces are left out.", "known_error": "It usually reads low, and it failed its check on films. For about 55 bulk oxide glasses at room temperature, it gave a median 0.8 of the measured value, and 0.65 to 1.1 for eight in ten. About a quarter of those were measured as diffusivities, which we multiplied by our own heat capacities. For 19 oxide and nitride films the median was 0.8 too, but that range was 0.5 to 1.6, and it predicted the changes between one laboratory's films no better than assuming none. In–Zn and In–Ga–Zn oxides read 0.45 to 0.75, and no oxide of Hf or Zr could be checked. Other temperatures are nearly unchecked, and the cold values can be much lower still, as Si₃N₄'s was at 100 K.", "numerical_tests": "In tests on three to fourteen oxide cells each, other k-points, a higher cutoff or HSE06 moved the value at 300 K by under 2%. Twice the atoms moved Al₂O₃'s by 2%, and SiO₂'s by −1 ± 8%. VASP's force constants, with our own sum, agreed within 3% in two cells.", "at_300_k_w_per_m_k": 1.15, "its_standard_error_over_the_cells": 0.02, "by_cell_at_300_k_w_per_m_k": {"1": 1.15, "2": 1.2, "3": 1.13, "4": 1.18, "5": 1.12, "6": 1.09}, "thermal_diffusivity_at_300_k_mm2_per_s": 0.544, "by_temperature_w_per_m_k": {"100 K": 0.48, "150 K": 0.727, "200 K": 0.911, "250 K": 1.05, "300 K": 1.15, "400 K": 1.28, "500 K": 1.36, "600 K": 1.41}}, "minimum_thermal_conductivity": {"method": "Cahill and Pohl's formula, for comparison, with the speeds of sound from Voigt's averages of VASP's r²SCAN+rVV10 elastic constants. For those a learned potential proposed how the ions follow a strain.", "known_error": "For about 75 oxides and nitrides, the value at 300 K was a median 1.0 times the measured one, and 0.7 to 1.6 for eight in ten. Such cells' Young's moduli average about a fifth under the measured ones, so the speeds are probably a tenth low.", "longitudinal_and_transverse_speeds_km_per_s": [7.32, 4.18], "at_300_k_w_per_m_k": 1.3, "at_high_temperature_w_per_m_k": 1.7}, "thermodynamics": {"method": "Our harmonic sums over the same r²SCAN+rVV10 modes of our DFT code, at constant volume.", "known_error": "They weren't checked against measurements. They leave out anharmonicity, expansion, the glass transition and the configurational entropy.", "heat_capacity_j_per_g_k": {"100 K": 0.23, "150 K": 0.392, "200 K": 0.534, "250 K": 0.653, "300 K": 0.751, "400 K": 0.895, "500 K": 0.988, "600 K": 1.05}, "vibrational_entropy_at_300_k_j_per_k_and_mole_of_atoms": 13.0, "zero_point_energy_mev_per_atom": 99.6}, "vibrations": {"method": "Our sums over the same harmonic r²SCAN+rVV10 modes and Allen–Feldman diffusivities of our DFT code, with the cells pooled. A participation ratio is 1 where all atoms share a mode's energy equally.", "known_error": "They weren't checked against measurements. In four cells of various glasses, VASP's wavenumbers agreed within about 5 cm⁻¹ (root mean square). So small a cell describes the lowest band poorly, and overstates a localised mode's participation ratio.", "columns": ["per cent of the modes", "their mean diffusivity in mm²/s", "per cent of the conductivity at 300 K", "their mean participation ratio at Γ", "per cent of the infrared intensity at Γ, by the Born charges of every cell"], "by_wavenumber_per_cm": {"0 to 100": [3.0, 1.172, 10.6, 0.42, 0.3], "100 to 200": [10.9, 0.758, 23.8, 0.49, 1.2], "200 to 300": [13.5, 0.631, 22.9, 0.47, 2.9], "300 to 400": [13.7, 0.546, 18.0, 0.48, 5.8], "400 to 500": [11.5, 0.433, 10.4, 0.47, 9.6], "500 to 600": [8.8, 0.368, 5.7, 0.39, 8.3], "600 to 700": [8.3, 0.32, 3.8, 0.35, 9.7], "700 to 800": [8.0, 0.242, 2.2, 0.29, 11.6], "800 to 900": [6.4, 0.195, 1.1, 0.18, 14.5], "900 to 1000": [5.3, 0.157, 0.6, 0.12, 12.1], "1000 to 1100": [5.9, 0.202, 0.6, 0.14, 14.7], "1100 to 1200": [4.0, 0.218, 0.3, 0.09, 7.6], "1200 to 1300": [0.7, 0.206, 0.0, 0.05, 1.7]}}, "dielectric_response": {"method": "Perturbation theory in r²SCAN+rVV10 by our DFT code, on a shifted 2×2×2 mesh, with the ions' part from the harmonic modes at Γ. One soft mode can dominate that part in a cell, so these are medians over every cell.", "known_error": "These weren't themselves checked against measurements. In 356 oxide cells both constants were a median 2% above those of a method in VASP, whose static constant erred by about 25% against measured oxides. That one was 1.6 to 1.8 times too high for five of nine films with much La or Zr, and only 0.4 to 0.6 of the four highest measured constants, those of Nb₂O₅, SrTa₂O₆, LaLuO₃ and a bismuth borate.", "electronic_dielectric_constant": 2.76, "static_dielectric_constant": 7.06, "mean_born_charges_e": {"Al": 2.77, "N": -2.06, "O": -1.78, "Si": 3.18}}, "run_times": ["r²SCAN+rVV10 relaxation, perturbation theory with a field and Allen–Feldman sums in our DFT code, 6 runs (100 to 105 atoms): 356 to 446 s each on 16 vCPUs (AMD EPYC)."]}